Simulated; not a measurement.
{"formula": "In2AsP", "space_group": "P-4m2", "property": "Seebeck coefficient against doping and temperature", "of": {"carriers": "holes"}, "method": {"name": "Boltzmann equation at a constant relaxation time, on r²SCAN's bands with spin–orbit coupling and without rVV10", "program": "The DFT code and BoltzTraP2 26.3.1", "known_error": "In our tests on 18 doped crystals with gaps under 1 eV in r²SCAN, it missed 76 measured coefficients by 24 μV/K in the median, and nine in ten by under 100."}, "notes": ["BoltzTraP2 interpolated the bands from 216 k-points that symmetry leaves distinct, and misses further points near the edges by about 1 meV.", "The undoped values hang on the gap, and the coefficient above all on the assumption that electrons and holes have the same relaxation time. At 300 and 600 K they hold only for a perfect crystal, since a real one's defects can outnumber so few carriers. At 300 K the coefficient can be tens of μV/K off, since the sums count no state over 18 kT from the Fermi level.", "Each mass is that of one parabolic band with as many holes and the same conductivity or Seebeck coefficient. Those are of the holes alone, and count the undoped crystal's own among them.", "The values without an axis are for grains of all orientations side by side.", "While one sign of carrier conducts, the coefficient depends on how the relaxation time changes with energy, and not on its length. The second set of values has scattering in proportion to the density of states, which in doped crystals missed measurements by more, nearly always falling short, and sometimes had the wrong sign.", "Doping only moves the Fermi level in the static crystal's bands, which is crude at 10²¹ per cm³. Phonon drag and polarons are left out, and whether the crystal can be so doped or so heated isn't calculated."], "caution": "Some of these results are doubtful; see the notes after them.", "values": {"net_doping_per_cm3": [1e+18, 1e+19, 1e+20, 1e+21], "seebeck_coefficient_microvolt_per_K": {"300 K": [462, 271, 119, 44], "600 K": [565, 388, 209, 84], "900 K": [66, 442, 271, 118]}, "seebeck_coefficient_with_scattering_by_density_of_states_microvolt_per_K": {"300 K": [366, 189, 62, 24], "600 K": [-93, 285, 130, 47], "900 K": [-320, -137, 174, 69]}, "seebeck_coefficient_by_axis_microvolt_per_K": {"a": {"300 K": [461, 271, 119, 44], "600 K": [565, 388, 209, 85], "900 K": [68, 442, 271, 118]}, "c": {"300 K": [463, 272, 118, 44], "600 K": [565, 388, 209, 84], "900 K": [61, 442, 271, 117]}}, "conductivity_over_relaxation_time_1e18_per_ohm_m_s": {"300 K": [0.056, 0.55, 5.1, 48], "600 K": [0.052, 0.51, 5.0, 48], "900 K": [0.13, 0.51, 4.9, 47]}, "conductivity_over_relaxation_time_by_axis_1e18_per_ohm_m_s": {"a": {"300 K": [0.056, 0.55, 5.2, 49], "600 K": [0.053, 0.52, 5.1, 48], "900 K": [0.13, 0.51, 5.0, 48]}, "c": {"300 K": [0.054, 0.53, 5.0, 47], "600 K": [0.051, 0.5, 4.9, 47], "900 K": [0.13, 0.49, 4.8, 46]}}, "undoped_seebeck_coefficient_microvolt_per_K": {"300 K": -720, "600 K": -337, "900 K": -210}, "undoped_seebeck_coefficient_with_scattering_by_density_of_states_microvolt_per_K": {"300 K": -849, "600 K": -402, "900 K": -253}, "undoped_seebeck_coefficient_by_axis_microvolt_per_K": {"a": {"300 K": -719, "600 K": -336, "900 K": -209}, "c": {"300 K": -723, "600 K": -340, "900 K": -212}}, "undoped_conductivity_over_relaxation_time_1e18_per_ohm_m_s": {"300 K": 4.3e-05, "600 K": 0.02, "900 K": 0.2}, "undoped_conductivity_over_relaxation_time_by_axis_1e18_per_ohm_m_s": {"a": {"300 K": 4.3e-05, "600 K": 0.02, "900 K": 0.2}, "c": {"300 K": 4.2e-05, "600 K": 0.02, "900 K": 0.2}}, "undoped_carriers_of_each_sign_per_cm3": {"300 K": 70000000000000.0, "600 K": 4e+16, "900 K": 4.6e+17}, "fermi_level_below_the_valence_band_top_eV": {"300 K": [-0.06, 0.0, 0.1, 0.33], "600 K": [-0.2, -0.08, 0.06, 0.32], "900 K": [-0.35, -0.18, 0.01, 0.3]}, "conductivity_mass_in_electron_masses": {"300 K": [0.51, 0.51, 0.55, 0.59], "600 K": [0.55, 0.55, 0.56, 0.59], "900 K": [0.57, 0.57, 0.57, 0.59]}, "seebeck_mass_in_electron_masses": {"300 K": [0.78, 0.81, 0.96, 1.5], "600 K": [1.0, 1.0, 1.1, 1.5], "900 K": [1.2, 1.2, 1.2, 1.5]}, "highest_power_factor_over_relaxation_time_1e10_W_per_m_K2_s": {"300 K": 9.8, "600 K": 34, "900 K": 66}, "doping_at_that_power_factor_per_cm3": {"300 K": 7e+20, "600 K": 9e+20, "900 K": 1e+21}, "seebeck_coefficient_at_that_power_factor_microvolt_per_K": {"300 K": 56, "600 K": 89, "900 K": 118}, "with_a_coefficient_of_at_least_100_microvolt_per_K": {"highest_power_factor_over_relaxation_time_1e10_W_per_m_K2_s": {"300 K": 7.7, "600 K": 34}, "doping_at_that_power_factor_per_cm3": {"300 K": 2e+20, "600 K": 7e+20}, "seebeck_coefficient_at_that_power_factor_microvolt_per_K": {"300 K": 100, "600 K": 102}}, "gap_of_these_bands_eV": 0.52}, "structure": {"cell": {"a": 4.231, "c": 5.98}, "sites": [["In", "2g", 0, 0.5, 0.2578], ["As", "1a", 0, 0, 0], ["P", "1c", 0.5, 0.5, 0.5]], "relaxed_in": "r²SCAN+rVV10", "starting_structure": "a calculated one from the Materials Project"}, "ground_state": {"method": "r²SCAN+rVV10", "program": "dft", "energy_above_hull_meV_per_atom": 5, "magnetic_order": "none"}, "notes_on_the_results": {"notes": ["The undoped crystal's own electrons and holes change the coefficient by 10 μV/K or more up to 10¹⁸ per cm³ at 600 K and up to 10¹⁹ at 900 K, and the second set's often at heavier doping and lower temperature too. Those values hang on the gap, and on giving electrons and holes the same relaxation time. r²SCAN usually makes a gap too narrow. HSE06 gives these bands a gap of 0.81 eV.", "The bands have a gap of 0.52 eV, against a gap of 0.59 eV without spin–orbit coupling.", "Within 0.3 eV of their top, the valence bands have maxima at Γ (one valley), at Γ (one valley, 0.02 eV lower) and at Γ (one valley, 0.23 eV lower).", "The highest power factor is sought among the dopings of 10¹⁷ to 10²¹ per cm³ that give the coefficient the carriers' own sign, and leave the Fermi level within 0.5 eV of the gap. At 900 K it is still rising at one of those limits. At 300 and 600 K its coefficient is under 100 μV/K in size, so the carriers' own conduction of heat would leave a poor thermoelectric.", "The remaining notes are on the crystal's structure and ground state.", "At its size, the gap in r²SCAN+rVV10 is typically 20 to 40% too narrow, by our tests, and can be under half the real one."]}, "run_times": {"this_property": ["r²SCAN single point, 2 runs (4 atoms): 4 s (96 k-points) and 6 s (392 k-points) on 4 vCPUs (AMD EPYC).", "r²SCAN single point with band energies, 2 runs (4 atoms, 216 k-points): 6 s (bands at 3 k-points) and 10 s (bands at 123 k-points) on 4 vCPUs (AMD EPYC).", "r²SCAN+SOC single point with band energies, 2 runs (4 atoms, 245 k-points): 14 s (bands at 50 k-points) and 18 s (bands at 16 k-points) on 4 vCPUs (AMD EPYC).", "r²SCAN+SOC single point with band energies, 2 runs (4 atoms, 245 k-points): 9 s (bands at 79 k-points) and 10 s (bands at 99 k-points) on 16 vCPUs (AMD EPYC).", "BoltzTraP2, band interpolation and Boltzmann transport (4 atoms, 10 bands, 216 irreducible k-points): 14 s on 4 vCPUs (AMD EPYC).", "BoltzTraP2, band interpolation and search for valleys (4 atoms, 10 bands, 216 irreducible k-points): 13 s on 4 vCPUs (AMD EPYC).", "Together these used 11 vCPU-minutes."]}}